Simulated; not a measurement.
{"formula": "ScHfWO6", "space_group": "P4_2nm", "property": "electric field gradients and quadrupole couplings", "method": {"name": "r²SCAN+U (U = 3 eV on W)", "program": "dft", "known_error": "In our tests on 74 crystals, none a known magnet or with a U, 83 quadrupole couplings lay typically 10% from the measured ones, but small ones can be far off, and in four salts with nearly degenerate d orbitals Fe's Mössbauer splittings were mostly 1.6 to 3 times too large."}, "notes": ["The gradients are for atoms at rest. Vzz is the tensor's principal value of largest size. A coupling is the size of eQVzz/h, for the isotope's tabulated quadrupole moment Q (Stone, IAEA, INDC(NDS)-0833, 2021). A site's number counts its element's sites in the structure's order.", "Spin–orbit coupling is left out, which can move the gradients at and beside Hf and W. In our tests it moved some heavy elements' by next to nothing, and Bi's in Bi₂Se₃ by over half.", "We haven't compared a gradient at W with measurement, so the known error doesn't cover it.", "The gradients are those of the magnetic state, whose order, uneven filling of the orbitals or slight distortion can give a site a gradient or an asymmetry that the structure's symmetry forbids. Where it makes a site's atoms differ, the largest is given. An NQR line leaves out the hyperfine field of that order, which would split it.", "The remaining notes are on the crystal's structure and ground state.", "The gap in r²SCAN+U may be too narrow, but a U on Mo or W can also open a gap in a crystal that is really a metal.", "The magnetic orders were compared without spin–orbit coupling, which is strong on W, and can change which is lowest.", "r²SCAN+U can choose the wrong magnetic order, or give one to a crystal that really has none.", "A U can give moments to a compound with one d electron that really has none, as it does the metal SrVO₃, and VO₂, whose ions really pair."], "caution": "Some of these results are doubtful; see the notes after them.", "values": {"sites": {"Sc": {"Vzz_1e21_V_per_m2": 3.31, "asymmetry": 0.74, "Vzz_axis": "at right angles to c", "isotope": "45Sc", "quadrupole_coupling_size_MHz": 17.6, "highest_NQR_line_MHz": 3.55}, "Hf": {"Vzz_1e21_V_per_m2": 21.0, "asymmetry": 0.34, "isotope": "177Hf", "quadrupole_coupling_size_MHz": 1710, "highest_NQR_line_MHz": 362}, "W": {"Vzz_1e21_V_per_m2": -11.7, "asymmetry": 0.7}, "O1": {"Vzz_1e21_V_per_m2": 3.5, "asymmetry": 0.14, "isotope": "17O", "quadrupole_coupling_size_MHz": 2.17, "highest_NQR_line_MHz": 0.647}, "O2": {"Vzz_1e21_V_per_m2": 3.51, "asymmetry": 0.03, "isotope": "17O", "quadrupole_coupling_size_MHz": 2.17, "highest_NQR_line_MHz": 0.651}, "O3": {"Vzz_1e21_V_per_m2": 2.42, "asymmetry": 0.92, "isotope": "17O", "quadrupole_coupling_size_MHz": 1.5, "highest_NQR_line_MHz": 0.402}}}, "structure": {"cell": {"a": 4.743, "c": 9.585}, "sites": [["Sc", "2a", 0, 0, 0], ["Hf", "2a", 0, 0, 0.3393], ["W", "2a", 0, 0, 0.67], ["O", "4c", 0.1912, 0.1912, 0.5079], ["O", "4c", 0.1934, 0.1934, 0.8303], ["O", "4c", 0.2123, 0.2123, 0.1732]], "relaxed_in": "r²SCAN+U (U = 3 eV on W)", "starting_structure": "a calculated one from the Alexandria database"}, "ground_state": {"method": "r²SCAN+U", "program": "dft", "energy_above_hull_meV_per_atom": 33, "magnetic_order": "antiferromagnetic"}, "notes_on_the_results": {"notes": ["Where the asymmetry is near 1, Vzz's sign and axis say little.", "The remaining notes are on the crystal's structure and ground state.", "The electrons with a U may settle in several states, and this is the lowest that a search found in this cell."]}, "run_times": {"this_property": ["r²SCAN+U single point with electric field gradients (36 atoms, 96 k-points, spin-polarised): 2.2 min on 16 vCPUs (AMD EPYC)."]}}